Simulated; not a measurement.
{"formula": "Tl2InVBr6", "space_group": "P-1", "property": "refractive index and optical absorption", "method": {"name": "r²SCAN+U+rVV10 by independent particles, moved to HSE06's gap, without excitons, local fields, phonons or spin–orbit coupling", "program": "dft", "known_error": "We have no test on magnets, and in our tests on 54 other crystals with direct gaps over 1.2 eV, it missed the refractive index measured below the gap by 3% on average."}, "notes": ["HSE06 can hold up moments and open a false gap in a compound that is really a metal, as many with one d electron or a mixed valence are.", "The onsets share the error of HSE06's gap. In our tests on 44 magnetic insulators of 3d metals, HSE06 missed the measured gap, mostly an edge of absorption, by 0.7 eV on average, and was usually too wide.", "The remaining notes are on the crystal's structure and ground state.", "In our tests on five chlorides and bromides, the gap in r²SCAN with a U was up to 1.5 eV too narrow.", "r²SCAN+U+rVV10 can choose the wrong magnetic order, or give one to a crystal that really has none.", "With a U, an order of the d orbitals can distort a crystal far more than it really does."], "caution": "Some of these results are doubtful; see the notes after them.", "structure": {"cell": {"a": 7.239, "b": 7.323, "c": 7.355, "alpha": 67.32, "beta": 67.41, "gamma": 67.77}, "sites": [["Tl", "2i", 0.2501, 0.257, 0.2525], ["In", "1a", 0, 0, 0], ["V", "1h", 0.5, 0.5, 0.5], ["Br", "2i", 0.1821, 0.6871, 0.3636], ["Br", "2i", 0.3041, 0.6332, 0.8174], ["Br", "2i", 0.3696, 0.18, 0.6877]], "relaxed_in": "r²SCAN+U+rVV10 (U = 1 eV on V)", "starting_structure": "a calculated one from the Alexandria database"}, "values": {"refractive_index_at_long_wavelengths": 2.29, "electronic_permittivity": 5.24, "refractive_index_at_589_nm": 2.12, "refractive_index_at_589_nm_by_polarisation": {"at 49° from b": 1.91, "at 14° from a": 2.06, "at 46° from c": 2.37}, "birefringence_at_long_wavelengths": 0.169, "birefringence_at_589_nm": 0.459, "abbe_number": null, "onset_of_direct_absorption_at_1_per_μm_eV": 1.54, "onset_above_band_gap_eV": 0.03, "onset_of_direct_absorption_at_10_per_μm_eV": 1.75, "direct_absorption_at_589_nm_per_μm": 0.63, "efficiency_of_an_ideal_solar_cell_0.5_μm_thick_by_direct_absorption_percent": 24.9}, "ground_state": {"method": "r²SCAN+U+rVV10", "program": "dft", "energy_above_hull_meV_per_atom": 117, "magnetic_order": "antiferromagnetic"}, "notes_on_the_results": {"notes": ["Every transition is moved up by 0.85 eV, which makes the least direct gap 1.51 eV, as in HSE06. That is also its band gap.", "The transition across r²SCAN+U+rVV10's least direct gap is weak: its Kane energy 2|p|²/m is 0.16 eV, as a mean over polarisations. The first transition at that point whose mean Kane energy is 1 eV or more lies 1.42 eV higher.", "Some polarisation reaches 1 per μm at 1.51 eV, and each has done so by 2.46 eV. But they don't all reach it at once until 2.76 eV.", "Up to 9 eV, the mean ε₂, smoothed by 0.1 eV, has peaks of 2.5 at 1.8 eV, 4.4 at 3.1 eV, 3.2 at 4.2 eV and 7.2 at 6.3 eV.", "Light of 589 nm lies above the direct gap, so the index there is the real part of a complex one, which we haven't tested and which can change fast with the wavelength. The mean index rises by 0.2869 from 656 to 486 nm, for an Abbe number of 3.9, which doesn't count, since the crystal absorbs at or near those wavelengths.", "Sunlight (AM1.5G) offers 28.6 mA/cm² above the band gap of 1.51 eV, of which a film 500 nm thick on a mirror, with no reflection at its front, absorbs 22.4. With only the radiative loss of a perfect absorber with that gap, a film's efficiency would be 24.9%. That is as uncertain as the absorption near the edge.", "The shift exceeds the gap that it corrects, so the strength of the absorption near the edge is uncertain. Where that absorption is strong, the index is uncertain too, even at long wavelengths. In a magnet one shift for all transitions is crude, and those within an ion's own shell, which colour many such crystals, are missing. If p, d or f levels of Tl form a band edge, spin–orbit coupling mixes them, which can brighten a weak or forbidden transition, though not one that parity forbids, and can shrink the spread between polarisations.", "The remaining notes are on the crystal's structure and ground state.", "The crystal's relaxation began in space group R3 with 10 atoms in the primitive cell, and didn't keep that symmetry.", "The spins lie 7.2 Å or more apart and hardly couple, so they would be paramagnetic at all but the lowest temperatures."]}, "run_times": {"this_property": ["HSE06 single point with band energies (20 atoms, 18 k-points, bands at 8 k-points, spin-polarised): 2.7 min on 32 vCPUs (Intel Xeon).", "r²SCAN+U+rVV10 single point with independent-particle optics (20 atoms, 72 k-points, 215 bands, k·p interpolation between the k-points, spin-polarised): 5.7 min on 16 vCPUs (Intel Xeon).", "r²SCAN+U+rVV10 single point with independent-particle optics (20 atoms, 72 k-points, 1 k-point for the optics, 43 empty bands, spin-polarised): 3.2 min on 16 vCPUs (Intel Xeon).", "Together these used 3.8 vCPU-hours."]}}